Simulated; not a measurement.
{"series": "β-Hydride elimination from X in GeMe3X, in the gas", "what_changes": "the ligand X", "about": "These values are gathered from the members' own records, and the series may have further members that aren't given here. A pair of members is compared in the methods that have both. The methods disagree on it if two put it in opposite orders, each by more than any stated margin, and it's otherwise too close to tell if one is within that margin. Signs are counted likewise. A percentage is null where the mean size is within the margin. Agreement between methods doesn't show that they're right.", "quantities": [{"quantity": "the reaction's enthalpy at 298 K, in kJ/mol", "methods_and_checks": ["Single points, in Gaussian bases, on PBE0-D3(BJ) structures, with shared vibrational and spin–orbit terms. CCSD(T) is in a triple-zeta basis, with MP2's correction to quadruple zeta. A member may never have been made. The check that follows covers only the members that are marked as within it. On 16 measured enthalpies of reductive elimination (of H2, CH4, SiH4 or a halogen, mostly from groups 13 and 14), ωB97M-V is off by a mean of 11 kJ/mol (3.7%), and passes the marks that were set beforehand."], "members": [{"member": "GeMe3Et (X = Et)", "ωB97M-V": 116.2, "PBE0-D3(BJ)": 128.8, "r²SCAN-D4": 119.8, "ωB97M(2)": 118.0, "CCSD(T)": 114.4}, {"member": "GeMe3(nPr) (X = nPr, propyl)", "ωB97M-V": 105.1, "PBE0-D3(BJ)": 115.0, "r²SCAN-D4": 105.7, "ωB97M(2)": 107.4, "CCSD(T)": 105.2}, {"member": "GeMe3(iPr) (X = iPr, isopropyl)", "ωB97M-V": 103.9, "PBE0-D3(BJ)": 113.1, "r²SCAN-D4": 104.0, "ωB97M(2)": 106.0, "CCSD(T)": 104.3}, {"member": "GeMe3(nBu) (X = nBu, butyl)", "ωB97M-V": 107.6, "PBE0-D3(BJ)": 117.3, "r²SCAN-D4": 108.0, "ωB97M(2)": 110.0, "CCSD(T)": 107.9}, {"member": "GeMe3(iBu) (X = iBu, isobutyl)", "ωB97M-V": 95.8, "PBE0-D3(BJ)": 102.5, "r²SCAN-D4": 93.1, "ωB97M(2)": 97.7, "CCSD(T)": 96.8}, {"member": "GeMe3(tBu) (X = tBu, tert-butyl)", "ωB97M-V": 96.7, "PBE0-D3(BJ)": 102.2, "r²SCAN-D4": 93.4, "ωB97M(2)": 98.9, "CCSD(T)": 98.6}, {"member": "GeMe3(vinyl) (X = vinyl, vinyl)", "ωB97M-V": 166.7, "PBE0-D3(BJ)": 185.6, "r²SCAN-D4": 176.1, "ωB97M(2)": 163.7, "CCSD(T)": 163.1}, {"member": "GeMe3(NHMe) (X = NHMe, methylamido)", "ωB97M-V": 116.3, "PBE0-D3(BJ)": 126.8, "r²SCAN-D4": 120.5, "ωB97M(2)": 117.7, "CCSD(T)": 113.9}, {"member": "GeMe3(NHEt) (X = NHEt, ethylamido)", "ωB97M-V": 97.4, "PBE0-D3(BJ)": 105.1, "r²SCAN-D4": 98.0, "ωB97M(2)": 99.7, "CCSD(T)": 98.1}, {"member": "GeMe3(NHiPr) (X = NHiPr, isopropylamido)", "ωB97M-V": 87.2, "PBE0-D3(BJ)": 92.2, "r²SCAN-D4": 84.6, "ωB97M(2)": 89.7, "CCSD(T)": 89.2}, {"member": "GeMe3(NMe2) (X = NMe2, dimethylamido)", "ωB97M-V": 104.6, "PBE0-D3(BJ)": 112.1, "r²SCAN-D4": 105.0, "ωB97M(2)": 106.0, "CCSD(T)": 103.4}, {"member": "GeMe3(NEtMe) (X = NEtMe, ethylmethylamido)", "ωB97M-V": 83.2, "PBE0-D3(BJ)": 87.9, "r²SCAN-D4": 79.3, "ωB97M(2)": 84.4, "CCSD(T)": 84.0}, {"member": "GeMe3(NEt2) (X = NEt2, diethylamido)", "ωB97M-V": 81.4, "PBE0-D3(BJ)": 85.8, "r²SCAN-D4": 76.7, "ωB97M(2)": 82.0, "CCSD(T)": 81.8}, {"member": "GeMe3(NiPr2) (X = NiPr2, diisopropylamido)", "ωB97M-V": 70.7, "PBE0-D3(BJ)": 71.9, "r²SCAN-D4": 61.5, "ωB97M(2)": 70.4, "CCSD(T)": 71.4}, {"member": "GeMe3(OMe) (X = OMe, methoxo)", "ωB97M-V": 127.8, "PBE0-D3(BJ)": 134.0, "r²SCAN-D4": 133.7, "ωB97M(2)": 127.5, "CCSD(T)": 125.9}, {"member": "GeMe3(OEt) (X = OEt, ethoxo)", "ωB97M-V": 104.2, "PBE0-D3(BJ)": 107.4, "r²SCAN-D4": 105.7, "ωB97M(2)": 105.6, "CCSD(T)": 106.2}, {"member": "GeMe3(OiPr) (X = OiPr, isopropoxo)", "ωB97M-V": 89.9, "PBE0-D3(BJ)": 90.7, "r²SCAN-D4": 88.5, "ωB97M(2)": 92.1, "CCSD(T)": 94.2}, {"member": "GeMe3(O2CH) (X = O2CH, formato)", "ωB97M-V": 44.6, "PBE0-D3(BJ)": 42.3, "r²SCAN-D4": 38.0, "ωB97M(2)": 39.1, "CCSD(T)": 40.8}], "agreement": {"margin": 4.0, "all methods": {"on_each_member's_sign": {"agree": 18, "disagree": 0}, "on_each_pair's_order": {"agree": 132, "disagree": 0, "too_close_to_tell": 21}}, "PBE0-D3(BJ) against ωB97M-V": {"on_each_member's_sign": {"agree": 18, "disagree": 0}, "on_each_pair's_order": {"agree": 134, "disagree": 0, "too_close_to_tell": 19}, "mean_difference": 6.74, "mean_absolute_difference_as_percent_of_the_mean_size": 7.0, "mean_absolute_difference_in_changes_between_members_as_percent_of_their_mean_size": 20.2}, "r²SCAN-D4 against ωB97M-V": {"on_each_member's_sign": {"agree": 18, "disagree": 0}, "on_each_pair's_order": {"agree": 136, "disagree": 0, "too_close_to_tell": 17}, "mean_difference": -0.428, "mean_absolute_difference_as_percent_of_the_mean_size": 3.4, "mean_absolute_difference_in_changes_between_members_as_percent_of_their_mean_size": 19.2}, "ωB97M(2) against ωB97M-V": {"on_each_member's_sign": {"agree": 18, "disagree": 0}, "on_each_pair's_order": {"agree": 136, "disagree": 0, "too_close_to_tell": 17}, "mean_difference": 0.922, "mean_absolute_difference_as_percent_of_the_mean_size": 1.9, "mean_absolute_difference_in_changes_between_members_as_percent_of_their_mean_size": 7.4}, "CCSD(T) against ωB97M-V": {"on_each_member's_sign": {"agree": 18, "disagree": 0}, "on_each_pair's_order": {"agree": 134, "disagree": 0, "too_close_to_tell": 19}, "mean_difference": -0.00556, "mean_absolute_difference_as_percent_of_the_mean_size": 1.6, "mean_absolute_difference_in_changes_between_members_as_percent_of_their_mean_size": 8.9}}}, {"quantity": "the saddle point's enthalpy over the separate reactants at 298 K, in kJ/mol", "methods_and_checks": ["Single points, in Gaussian bases, on PBE0-D3(BJ) structures, with shared vibrational and spin–orbit terms. CCSD(T) is in a triple-zeta basis, with MP2's correction to quadruple zeta. A member may never have been made. The check that follows covers only the members that are marked as within it. A check on 9 measured activation energies (of β-hydride elimination from alkyls of B, Al and Ga, and of the decay of SiH4, Si2H6 and GeH4) missed its marks, as only 5 gave a saddle in PBE0. With ωB97M-V added for such saddles, 9 of the same cases give one, and ωB97M-V is off by a mean of 10 kJ/mol (6.3%), and most on Si2H6, whose saddle lies under its products. Its changes between like molecules are 83% off, and too few are clear for a verdict."], "members": [{"member": "GeMe3Et (X = Et)", "ωB97M-V": 395.4, "PBE0-D3(BJ)": 385.4, "r²SCAN-D4": 374.5, "ωB97M(2)": 402.5, "CCSD(T)": 400.0}, {"member": "GeMe3(nPr) (X = nPr, propyl)", "ωB97M-V": 375.2, "PBE0-D3(BJ)": 365.1, "r²SCAN-D4": 353.4, "ωB97M(2)": 381.6, "CCSD(T)": 380.2}, {"member": "GeMe3(iPr) (X = iPr, isopropyl)", "ωB97M-V": 395.6, "PBE0-D3(BJ)": 383.2, "r²SCAN-D4": 373.2, "ωB97M(2)": 402.5, "CCSD(T)": 399.9}, {"member": "GeMe3(nBu) (X = nBu, butyl)", "ωB97M-V": 376.2, "PBE0-D3(BJ)": 366.3, "r²SCAN-D4": 354.8, "ωB97M(2)": 382.9, "CCSD(T)": 381.7}, {"member": "GeMe3(iBu) (X = iBu, isobutyl)", "ωB97M-V": 355.8, "PBE0-D3(BJ)": 345.3, "r²SCAN-D4": 332.9, "ωB97M(2)": 361.0, "CCSD(T)": 361.1}, {"member": "GeMe3(tBu) (X = tBu, tert-butyl)", "ωB97M-V": 400.3, "PBE0-D3(BJ)": 385.3, "r²SCAN-D4": 375.5, "ωB97M(2)": 406.7, "CCSD(T)": 403.7}, {"member": "GeMe3(vinyl) (X = vinyl, vinyl)", "ωB97M-V": 354.4, "PBE0-D3(BJ)": 345.1, "r²SCAN-D4": 333.4, "ωB97M(2)": 361.9, "CCSD(T)": 363.4}, {"member": "GeMe3(NHMe) (X = NHMe, methylamido)", "ωB97M-V": 315.1, "PBE0-D3(BJ)": 306.9, "r²SCAN-D4": 298.1, "ωB97M(2)": 321.2, "CCSD(T)": 321.5}, {"member": "GeMe3(NHEt) (X = NHEt, ethylamido)", "ωB97M-V": 302.0, "PBE0-D3(BJ)": 293.0, "r²SCAN-D4": 283.2, "ωB97M(2)": 307.4, "CCSD(T)": 308.0}, {"member": "GeMe3(NHiPr) (X = NHiPr, isopropylamido)", "ωB97M-V": 292.9, "PBE0-D3(BJ)": 283.9, "r²SCAN-D4": 273.7, "ωB97M(2)": 297.0, "CCSD(T)": 297.6}, {"member": "GeMe3(NMe2) (X = NMe2, dimethylamido)", "ωB97M-V": 336.6, "PBE0-D3(BJ)": 329.6, "r²SCAN-D4": 318.7, "ωB97M(2)": 341.5, "CCSD(T)": 339.9}, {"member": "GeMe3(NEtMe) (X = NEtMe, ethylmethylamido)", "ωB97M-V": 311.6, "PBE0-D3(BJ)": 303.8, "r²SCAN-D4": 292.1, "ωB97M(2)": 316.7, "CCSD(T)": 317.3}, {"member": "GeMe3(NEt2) (X = NEt2, diethylamido)", "ωB97M-V": 311.1, "PBE0-D3(BJ)": 302.7, "r²SCAN-D4": 291.1, "ωB97M(2)": 315.7, "CCSD(T)": 316.3}, {"member": "GeMe3(NiPr2) (X = NiPr2, diisopropylamido)", "ωB97M-V": 294.5, "PBE0-D3(BJ)": 283.9, "r²SCAN-D4": 271.2, "ωB97M(2)": 296.8, "CCSD(T)": 297.6}, {"member": "GeMe3(OMe) (X = OMe, methoxo)", "ωB97M-V": 266.3, "PBE0-D3(BJ)": 256.9, "r²SCAN-D4": 251.5, "ωB97M(2)": 272.3, "CCSD(T)": 274.1}, {"member": "GeMe3(OEt) (X = OEt, ethoxo)", "ωB97M-V": 254.9, "PBE0-D3(BJ)": 245.0, "r²SCAN-D4": 238.6, "ωB97M(2)": 260.1, "CCSD(T)": 262.0}, {"member": "GeMe3(OiPr) (X = OiPr, isopropoxo)", "ωB97M-V": 247.8, "PBE0-D3(BJ)": 237.8, "r²SCAN-D4": 231.5, "ωB97M(2)": 252.3, "CCSD(T)": 254.1}, {"member": "GeMe3(O2CH) (X = O2CH, formato)", "ωB97M-V": 201.9, "PBE0-D3(BJ)": 186.1, "r²SCAN-D4": 176.8, "ωB97M(2)": 203.9, "CCSD(T)": 206.7}], "agreement": {"margin": 4.0, "all methods": {"on_each_member's_sign": {"agree": 18, "disagree": 0}, "on_each_pair's_order": {"agree": 144, "disagree": 0, "too_close_to_tell": 9}}, "PBE0-D3(BJ) against ωB97M-V": {"on_each_member's_sign": {"agree": 18, "disagree": 0}, "on_each_pair's_order": {"agree": 144, "disagree": 0, "too_close_to_tell": 9}, "mean_difference": -10.1, "mean_absolute_difference_as_percent_of_the_mean_size": 3.1, "mean_absolute_difference_in_changes_between_members_as_percent_of_their_mean_size": 3.6}, "r²SCAN-D4 against ωB97M-V": {"on_each_member's_sign": {"agree": 18, "disagree": 0}, "on_each_pair's_order": {"agree": 144, "disagree": 0, "too_close_to_tell": 9}, "mean_difference": -20.2, "mean_absolute_difference_as_percent_of_the_mean_size": 6.3, "mean_absolute_difference_in_changes_between_members_as_percent_of_their_mean_size": 5.3}, "ωB97M(2) against ωB97M-V": {"on_each_member's_sign": {"agree": 18, "disagree": 0}, "on_each_pair's_order": {"agree": 146, "disagree": 0, "too_close_to_tell": 7}, "mean_difference": 5.36, "mean_absolute_difference_as_percent_of_the_mean_size": 1.7, "mean_absolute_difference_in_changes_between_members_as_percent_of_their_mean_size": 2.6}, "CCSD(T) against ωB97M-V": {"on_each_member's_sign": {"agree": 18, "disagree": 0}, "on_each_pair's_order": {"agree": 144, "disagree": 0, "too_close_to_tell": 9}, "mean_difference": 5.42, "mean_absolute_difference_as_percent_of_the_mean_size": 1.7, "mean_absolute_difference_in_changes_between_members_as_percent_of_their_mean_size": 2.7}}}]}